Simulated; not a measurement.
{"formula": "La2MgZn2", "space_group": "P4/mbm", "property": "orbital make-up of the electronic states", "method": {"name": "r²SCAN, with Löwdin's projections of the states", "program": "our DFT code", "known_error": "In our tests on 61 crystals, our DFT code and VASP agreed within 0.05 eV on a centre and 1 point on a share nine times in ten, but another choice of orbitals often changes a share by 10 to 60% of itself, and typically moves a centre by 0.1 eV, or by 0.3 for an early metal's d and 0.7 for a metal's p."}, "notes": ["Our DFT code projects the states on free atoms' orbitals, made orthogonal by Löwdin's method, and our own script averages over energy, so counts and shares are approximate.", "A shell's centre is the mean energy of the middle 80% of its filled states, over all its element's atoms, and its marks are the means around their 10% and 90% points. Its count includes its share of the bonds, so a formally empty shell has one too.", "In our tests against measurement (in arXiv:1505.05245 and arXiv:2007.11150), r²SCAN put the d states of Zn and Cd 1.6 to 3.2 eV too high.", "Energies are from the Fermi level, and states are counted down to −12 eV, or −17 for La 5d and Zn 3d. A shell may have gaps between its marks, so its centre is a mean and needn't be a level. Weight in a distant band can pull a mark far out, and the centre too.", "Densities of states are of both spins, and are converged to about 5%, except beside narrow peaks and in dips. Those at the Fermi level are averaged over about 0.1 eV, so beside a steep edge they take in its tail.", "The rest of the states lies in shells that aren't named, such as most elements' outer s, or in no orbital, as between the atoms. Most metals' empty p shells aren't projected on, so their neighbours' counts and shares take in part of that weight.", "The d shell of La is wide enough to take in part of the neighbours' states, so its weight in the filled states and at the Fermi level can be too high.", "The f shell of La is empty in the free atom, so its count is mixed in from other states, and its weight in the filled states and at the Fermi level depends much on the projection."], "caution": "The crystal's structure or ground state is in some doubt; see the notes after the results.", "structure": {"cell": {"a": 8.157, "c": 4.059}, "sites": [["La", "4g", 0.1698, 0.6698, 0], ["Mg", "2b", 0, 0, 0.5], ["Zn", "4h", 0.3746, 0.8746, 0.5]], "relaxed_in": "r²SCAN", "starting_structure": "a calculated one from the Alexandria database"}, "values": {"filled_shells": {"La 5d": {"electrons_per_atom": 2.8, "centre_eV": -1.39, "lower_mark_eV": -4.2, "upper_mark_eV": -0.2}, "La 4f": {"electrons_per_atom": 0.1, "centre_eV": -0.88, "lower_mark_eV": -4.0, "upper_mark_eV": -0.1}, "Zn 3d": {"electrons_per_atom": 9.9, "centre_eV": -7.27, "lower_mark_eV": -7.4, "upper_mark_eV": -7.1}}, "states_at_the_fermi_level_per_eV_per_atom": 0.88, "mean_states_per_eV_per_atom_in_ranges_from_the_fermi_level": {"−1.5 to 0 eV": 0.76, "−0.3 to 0 eV": 1.07, "0 to 0.3 eV": 0.76, "0 to 1.5 eV": 0.75}, "shares_at_the_fermi_level_percent": {"La 5d": 65, "La 4f": 5, "Zn 3d": 1, "the rest": 29}, "states_at_the_fermi_level_per_eV_per_atom_of_its_element": {"La 5d": 1.43, "La 4f": 0.11, "Zn 3d": 0.012}}, "ground_state": {"method": "r²SCAN", "program": "our DFT code", "energy_above_hull_meV_per_atom": 43, "magnetic_order": "ferromagnetic", "kind_of_order_is_decided_in_this_method": false}, "notes_on_the_results": {"notes": ["Within 1.5 eV of the Fermi level the density of states, per eV and atom and averaged over about 0.1 eV, is highest (1.12) at −0.20 eV. It stays above half of that from −1.18 to +0.83 eV. Within 1.5 eV of the Fermi level it is lowest (0.26) at the lower end of that range.", "The remaining notes are on the crystal's structure and ground state.", "DFT often gives a metal weak moments that the real one lacks, so this one's may not be real."]}, "run_times": {"this_property": ["Our DFT code, r²SCAN single point with density of states (10 atoms, 225 k-points, 1,024-point k-mesh for the density of states, spin-polarised): 72 s on 16 vCPUs (Intel Xeon)."]}}